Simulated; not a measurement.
{"formula": "Sr3Ga8Al3", "space_group": "Immm", "property": "optical response and colour of a metal", "method": {"name": "r²SCAN", "program": "dft", "known_error": "In our tests on 21 metals, its reflectance near 633 nm missed the measured one by 4 percentage points in the median, but by 19 to 28 in copper, TiN and AuAl₂, and in an earlier test by 38 in VN."}, "notes": ["The spectrum is that of independent particles, without local fields or spin–orbit coupling. The free electrons' damping isn't calculated, but taken as 0.1 eV. The transitions between bands are smeared by 0.1 eV, and their lifetimes, which would smooth peaks and dips, are left out.", "A reflectance is a flat surface's at normal incidence, and the colour is that of its mirror reflection in daylight. They and ε are means over polarisations. The film is free-standing and has that mean ε, and the sunlight is AM1.5G. The sphere is far smaller than the wavelength, and a value for a range is a mean over photon energy. The dip is the lowest clear local minimum from 390 to 750 nm, and its place is only rough.", "The lowest plasmon is taken as the first energy at which ε₁ rises through zero with an ε₂ under 2, or under 5 if that zero is sharp. The strongest peak of energy loss can lie far higher. Over 8 eV ε₁ often grazes zero, so the plasmon can be many eV wide, and another zero could have counted. Its energy hasn't been tested against measurement."], "structure": {"cell": {"a": 4.405, "b": 9.971, "c": 13.301}, "sites": [["Sr", "2a", 0, 0, 0], ["Sr", "4i", 0, 0, 0.3067], ["Ga", "8l", 0, 0.279, 0.1435], ["Ga", "8l", 0, 0.3667, 0.3401], ["Al", "2d", 0.5, 0, 0.5], ["Al", "4h", 0, 0.2083, 0.5]], "relaxed_in": "r²SCAN", "starting_structure": "a calculated one from the Alexandria database"}, "values": {"unscreened_plasma_energy_of_free_electrons_eV": 4.4, "least_unscreened_plasma_energy_over_polarisations_eV": 3.51, "polarisation_of_plasmon_and_onset": "along c", "lowest_plasmon_eV": 13.1, "interband_onset_eV": null, "reflectance_percent": {"450 nm": 66, "550 nm": 65, "633 nm": 64, "650 nm": 63}, "permittivity_at_633_nm": {"ε1": -4.3, "ε2": 32}, "dip_in_reflectance": {"wavelength_nm": 740, "reflectance_percent": 60}, "interband_ε2": {"0.5 eV": 82, "0.75 eV": 48, "1 eV": 37, "1.25 eV": 32, "1.5 eV": 30, "2 eV": 31, "3 eV": 17, "5 eV": 4.6}, "plasmonic_quality_−ε1/ε2_at_633_nm": 0.14, "colour_CIELAB": {"L*": 84, "a*": 0, "b*": -1, "C*": 1}, "sunlight_absorbed_by_an_opaque_piece_percent": 33, "daylight_through_a_10_nm_film_percent": 14, "width_of_hyperbolic_range_eV": 0.0, "absorption_of_a_small_sphere_in_water_um2_per_um3": {"400 to 700 nm": 10, "700 to 1350 nm": 4.4}, "mean_interband_ε2_from_800_to_2500_nm": 42}, "ground_state": {"method": "r²SCAN", "program": "dft", "energy_above_hull_meV_per_atom": 95, "magnetic_order": "none"}, "notes_on_the_results": {"notes": ["The free electrons' plasma energy is 4.40 eV (4.5 along a, 3.5 along b and 5.0 along c). The plasmon is given for light polarised along c, where the crystal conducts best. With the transitions between bands, the lowest plasmon lies at 13.10 eV, where that polarisation's ε₁ rises through zero and ε₂, with the free electrons' part, is 0.21.", "For light polarised along c, the ε₂ of the transitions between bands is already over 1 at 0.3 eV, the lowest energy that is looked at, so no onset is given. A clear window, in which it stays under 1 just above the plasmon, is looked for only where the plasmon lies under 5 eV.", "At 633 nm, by axis, ε is 2.6 + 36i along a, −3.2 + 29i along b and −12 + 30i along c. Depending on the polarisation, it reflects 62% along a, 61% along b and 68% along c, a contrast of 7 points.", "The absorption of a small sphere of it in water has no strong, clear peak between 0.5 and 5 eV, but rises to 89 μm² per μm³ by 5 eV. The sphere's plasmon needs ε₁ near −3.5 and a small ε₂.", "From 1.38 eV to 2.01 eV, ε₁ is negative for one polarisation and positive for another. But to count as hyperbolic it has to be larger in size than ε₂ in both, and no such range is 0.05 eV wide. Within that stretch it comes nearest at 1.76 eV, where ε is 6.8 + 30i along a, −0.84 + 28i along b and −8.2 + 36i along c."]}, "run_times": {"this_property": ["r²SCAN single point with independent-particle optics (14 atoms, 288 k-points, 144-point k-mesh for the optics, 172 bands, k·p interpolation between the k-points): 52 s on 16 vCPUs (AMD EPYC)."]}}